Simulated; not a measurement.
{"formula": "Ti2ZnO", "space_group": "Cmcm", "property": "orbital make-up of the electronic states", "method": {"name": "r²SCAN, with Löwdin's projections of the states", "program": "our DFT code", "known_error": "In our tests on 61 crystals, our DFT code and VASP agreed within 0.05 eV on a centre and 1 point on a share nine times in ten, but another choice of orbitals often changes a share by 10 to 60% of itself, and typically moves a centre by 0.1 eV, or by 0.3 for an early metal's d and 0.7 for a metal's p."}, "notes": ["Our DFT code projects the states on free atoms' orbitals, made orthogonal by Löwdin's method, and our own script averages over energy, so counts and shares are approximate.", "A shell's centre is the mean energy of the middle 80% of its filled states, over all its element's atoms, and its marks are the means around their 10% and 90% points. Its count includes its share of the bonds, so a formally empty shell has one too.", "What a shell has below the lowest energy that is counted, as in the 2s bands of N, O and F, is left out, so its count can be short.", "In our tests against measurement (in arXiv:1505.05245 and arXiv:2007.11150), r²SCAN put the d states of Zn and Cd 1.6 to 3.2 eV too high.", "Energies are from the Fermi level, and states are counted down to −12 eV, or −17 for Zn 3d. A shell may have gaps between its marks, so its centre is a mean and needn't be a level. Weight in a distant band can pull a mark far out, and the centre too.", "Densities of states are of both spins, and are converged to about 5%, except beside narrow peaks and in dips. Those at the Fermi level are averaged over about 0.1 eV, so beside a steep edge they take in its tail.", "The rest of the states lies in shells that aren't named, such as most elements' outer s, or in no orbital, as between the atoms. Most metals' empty p shells aren't projected on, so their neighbours' counts and shares take in part of that weight."], "caution": "The crystal's structure or ground state is in some doubt; see the notes after the results.", "structure": {"cell": {"a": 2.912, "b": 16.799, "c": 4.092}, "sites": [["Ti", "4c", 0, 0.1093, 0.25], ["Ti", "4c", 0, 0.2999, 0.25], ["Zn", "4c", 0, 0.46, 0.25], ["O", "4c", 0, 0.7036, 0.25]], "relaxed_in": "r²SCAN", "starting_structure": "a calculated one, made by putting other elements into a structure from the Materials Project or the Crystallography Open Database and relaxing it with the learned potential PET-OMat"}, "values": {"filled_shells": {"Ti 3d": {"electrons_per_atom": 2.9, "centre_eV": -2.02, "lower_mark_eV": -7.5, "upper_mark_eV": -0.3}, "Zn 3d": {"electrons_per_atom": 9.9, "centre_eV": -7.36, "lower_mark_eV": -7.8, "upper_mark_eV": -6.9}, "O 2p": {"electrons_per_atom": 4.9, "centre_eV": -7.61, "lower_mark_eV": -8.7, "upper_mark_eV": -6.3}}, "states_at_the_fermi_level_per_eV_per_atom": 0.5, "mean_states_per_eV_per_atom_in_ranges_from_the_fermi_level": {"−1.5 to 0 eV": 0.6, "−0.3 to 0 eV": 0.52, "0 to 0.3 eV": 0.61, "0 to 1.5 eV": 0.73}, "shares_at_the_fermi_level_percent": {"Ti 3d": 86, "O 2p": 3, "Zn 3d": 1, "the rest": 10}, "states_at_the_fermi_level_per_eV_per_atom_of_its_element": {"Ti 3d": 0.86, "Zn 3d": 0.021, "O 2p": 0.063}}, "ground_state": {"method": "r²SCAN", "program": "our DFT code", "energy_above_hull_meV_per_atom": 97, "magnetic_order": "antiferromagnetic", "kind_of_order_is_decided_in_this_method": false}, "notes_on_the_results": {"notes": ["Within 1.5 eV of the Fermi level the density of states, per eV and atom and averaged over about 0.1 eV, is highest (1.29) at the upper end of that range. Within 1.5 eV of the Fermi level it is lowest (0.47) at −1.45 eV.", "The remaining notes are on the crystal's structure and ground state.", "The magnetic order is undecided, since the lowest states are too close to rank with confidence. DFT often gives a metal weak moments that the real one lacks, so this one's may not be real."]}, "run_times": {"this_property": ["Our DFT code, r²SCAN single point with density of states (16 atoms, 324 k-points, 1,408-point k-mesh for the density of states, spin-polarised): 97 s on 16 vCPUs (AMD EPYC)."]}}